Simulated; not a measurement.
{"formula": "Rb2MnBr5", "space_group": "I4mm", "property": "orbital make-up of the electronic states", "method": {"name": "r²SCAN+U+rVV10 (U = 1.7 eV on Mn), with Löwdin's projections of the states", "program": "our DFT code", "known_error": "In our tests on eleven compounds of Cr to Ni, VASP's U, which acts on other orbitals than our DFT code's, gave the d states 1 to 9 points more of the valence edge, in one made the lowest empty state another band's, and moved the d states' centre up by up to 0.4 eV and the anion's p down by up to 0.6 in the five where those were compared, while another choice of orbitals often changes a share by 10 to 60% of itself."}, "notes": ["Our DFT code projects the states on free atoms' orbitals, made orthogonal by Löwdin's method, and our own script averages over energy, so counts and shares are approximate.", "A shell's centre is the mean energy of the middle 80% of its filled states, over all its element's atoms, and its marks are the means around their 10% and 90% points. Its count includes its share of the bonds, so a formally empty shell has one too.", "Energies are from the valence-band top, and states are counted down to −12 eV, or −17 for Rb 4p and Br 4p. A shell may have gaps between its marks, so its centre is a mean and needn't be a level. Weight in a distant band can pull a mark far out, and the centre too.", "The U lowers the filled states of the shell that it acts on and raises the empty ones, so these figures depend on its size.", "The shares of the highest filled and the lowest empty state are means over any states that are degenerate with them. Those within 0.3 eV can differ, since a flatter band nearby can outweigh that state.", "The rest of the states lies in shells that aren't named, such as most elements' outer s, or in no orbital, as between the atoms. Most metals' empty p shells aren't projected on, so their neighbours' counts and shares take in part of that weight.", "These states are calculated without spin–orbit coupling, which would split Br 4p and Rb 4p.", "The remaining notes are on the crystal's structure and ground state.", "In our tests on five chlorides and bromides, the gap in r²SCAN with a U was up to 1.5 eV too narrow.", "r²SCAN+U+rVV10 can choose the wrong magnetic order, or give one to a crystal that really has none."], "caution": "The crystal's structure or ground state is in some doubt; see the notes after the results.", "structure": {"cell": {"a": 7.593, "c": 9.627}, "sites": [["Rb", "4b", 0, 0.5, 0], ["Mn", "2a", 0, 0, 0.2131], ["Br", "2a", 0, 0, 0.954], ["Br", "8c", 0.2282, 0.2282, 0.2542]], "relaxed_in": "r²SCAN+U+rVV10 (U = 1.7 eV on Mn)", "starting_structure": "a calculated one from the Alexandria database"}, "values": {"filled_shells": {"Rb 4p": {"electrons_per_atom": 6.0, "centre_eV": -9.85, "lower_mark_eV": -9.9, "upper_mark_eV": -9.8}, "Mn 3d": {"electrons_per_atom": 5.2, "centre_eV": -3.81, "lower_mark_eV": -4.5, "upper_mark_eV": -1.5}, "Br 4p": {"electrons_per_atom": 5.5, "centre_eV": -1.88, "lower_mark_eV": -3.5, "upper_mark_eV": -0.7}}, "shares_within_0.3_eV_of_the_valence_band_top_percent": {"Br 4p": 87, "Mn 3d": 11, "the rest": 2}, "shares_within_0.3_eV_of_the_conduction_band_bottom_percent": {"Br 4p": 73, "Mn 3d": 25, "the rest": 2}, "shares_of_the_highest_filled_state_percent": {"Br 4p": 83, "Mn 3d": 14, "the rest": 3}, "shares_of_the_lowest_empty_state_percent": {"Br 4p": 72, "Mn 3d": 25, "the rest": 3}, "other_spins_edge_below_the_valence_band_top_eV": 0.35, "other_spins_edge_above_the_conduction_band_bottom_eV": 2.74, "top_and_bottom_have_opposite_spins": false}, "ground_state": {"method": "r²SCAN+U+rVV10", "program": "our DFT code", "energy_above_hull_meV_per_atom": 45, "magnetic_order": "ferromagnetic"}, "notes_on_the_results": {"notes": ["The highest energy at which Rb 4p holds most of the states is −9.75 eV, and the next band begins 5.15 eV above that.", "The remaining notes are on the crystal's structure and ground state.", "The electrons with a U may settle in several states, and this is the lowest that a search found in this cell."]}, "run_times": {"this_property": ["Our DFT code, r²SCAN+U+rVV10 single point with density of states (8 atoms, 6×6×6 k-mesh, 11×11×11 k-mesh for the density of states, spin-polarised): 72 s on 16 vCPUs (Intel Xeon)."]}}